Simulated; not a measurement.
{"formula": "Sc3ZrAs4", "space_group": "Cmmm", "property": "relaxed structure and formation energy", "method": {"name": "r²SCAN", "program": "dft", "known_error": "On compounds other than oxides and halides in our tests, it missed measured formation enthalpies by 0.06 eV per atom and volumes by 1.6% on average. Its competing phases and elements may have used one too. Put on one zero, their energies agreed within 0.13 meV per atom in nine of ten, but about one magnetic run in fifty ended in another state."}, "notes": ["A learned potential took the relaxation's first steps, and DFT finished it. No distortion of lower symmetry was looked for, except any that an order of spins or orbitals brings, so the crystal may be unstable against one.", "The hull is built from a list of measured and predicted phases of these elements, in the same method. Most of those were relaxed by a learned potential and then loosely by DFT, which in a few left the potential's cell as it was.", "In our tests the cohesive energies of 22 transition metals missed by 0.4 eV per atom on average, and a compound carries its elements' errors in proportion.", "The states at the Fermi level are averaged over about 0.1 eV.", "A label such as Sc1 counts that element's sites, in the structure's order.", "The formation energy is relative to hcp Sc (ferromagnetic in r²SCAN, unlike the real metal; the moments lower that metal by about 40 meV per Sc atom), ω-Zr (lower in r²SCAN than its usual form) and black As (not its usual form).", "Our list of phases has no other structure of this formula, so none was compared."], "structure": {"cell": {"a": 7.738, "b": 10.919, "c": 3.862}, "sites": [["Sc", "2a", 0, 0, 0], ["Sc", "4f", 0.25, 0.25, 0.5], ["Zr", "2b", 0.5, 0, 0], ["As", "4h", 0.2492, 0, 0.5], ["As", "4i", 0, 0.2498, 0]], "relaxed_in": "r²SCAN", "before_relaxation": {"source": "a calculated one from the Alexandria database", "space_group": "Cmmm", "cell": {"a": 7.747, "b": 10.938, "c": 3.875}, "sites": [["Sc", "2a", 0, 0, 0], ["Sc", "4f", 0.25, 0.25, 0.5], ["Zr", "2b", 0.5, 0, 0], ["As", "4h", 0.2484, 0, 0.5], ["As", "4i", 0, 0.2494, 0]]}}, "values": {"formation_energy_eV_per_atom": -1.536, "energy_above_hull_meV_per_atom": 1, "cohesive_energy_eV_per_atom": 5.19, "band_gap_eV": 0.0, "states_at_fermi_level_per_eV_per_atom": 0.23, "unenhanced_sommerfeld_coefficient_mJ_per_K2_per_mol_of_atoms": 0.55, "density_g_per_cm3": 5.35, "volume_Å3_per_atom": 20.39, "magnetic_order": "none", "dimensions_of_bonding": 3, "is_polar": false, "nearest_neighbours_Å": {"Sc–As": 2.73, "Zr–As": 2.73}, "neighbours": {"Sc1": "6 As at 2.73 Å [ScAs₆ octahedron]", "Sc2": "6 As at 2.73 Å [ScAs₆ octahedron]", "Zr": "6 As (2 at 2.73 and 4 at 2.74 Å) [ZrAs₆ octahedron]", "As1": "4 Sc at 2.73 Å and 2 Zr at 2.74 Å", "As2": "5 Sc at 2.73 Å and 1 Zr at 2.73 Å"}, "shortest_distances_of_other_pairs_Å": {"Sc–Sc": 3.86, "Zr–Zr": 3.86, "Sc–Zr": 3.86}, "lowest_mixture_of_other_formulas": [{"formula": "Sc5ZrAs6", "space_group": "C2/m", "share_of_atoms": 0.9, "formation_energy_eV_per_atom": -1.56, "structure_is_from": "Alexandria"}, {"formula": "ZrAs", "space_group": "P6_3/mmc", "share_of_atoms": 0.1, "formation_energy_eV_per_atom": -1.332, "structure_is_from": "the Materials Project"}], "energy_above_that_mixture_meV_per_atom": 1}, "notes_on_the_results": {"notes": ["Through its 6 As, Sc1 shares edges with 10 Sc and 2 Zr, and corners with 6 Zr. Through its 6 As, Sc2 shares edges with 8 Sc and 4 Zr, and corners with 6 Sc (Sc–As–Sc 180°). Through its 6 As, Zr shares edges with 10 Sc and 2 Zr, and corners with 6 Sc.", "The relaxed crystal is itself among the listed phases, one from Alexandria.", "No lower state came from starting with parallel or opposed spins."]}, "run_times": {"relaxation_and_ground_state": ["The learned potential PET-MAD, first guess at the structure, which DFT may not use (8 atoms): 16 s on 4 vCPUs (Intel Xeon).", "r²SCAN single point, 9 runs (8 atoms): from 8 s (224 k-points, light settings) to 20 s (224 k-points, spin-polarised, light settings) on 4 vCPUs (AMD EPYC), summing to 1.9 min.", "r²SCAN single point, 4 runs (16 atoms, spin-polarised, light settings): from 12 s (5×5×5 k-mesh) to 17 s (160 k-points) on 16 vCPUs (AMD EPYC), summing to 55 s.", "r²SCAN relaxation, 2 runs (8 atoms, 4 steps): 9 s (240 k-points) and 13 s (600 k-points) on 16 vCPUs (AMD EPYC).", "r²SCAN single point with band energies (8 atoms, 250 k-points, bands at 246 k-points): 12 s on 16 vCPUs (AMD EPYC).", "Together these used 32 vCPU-minutes."]}}